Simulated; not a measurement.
{"formula": "KVI4", "space_group": "P-1", "property": "band gap", "method": {"name": "HSE06, without phonons or spin–orbit coupling, but for the values that name the coupling", "program": "dft", "known_error": "In our tests on 44 magnetic insulators of 3d metals, HSE06 missed the measured gap, mostly an edge of absorption, by 0.7 eV on average, and was usually too wide."}, "notes": ["Whether the gap is direct is judged in the zone of the magnetic cell, which is twice as large as the crystal's primitive cell and folds its bands.", "HSE06 can hold up moments and open a false gap in a compound that is really a metal, as many with one d electron or a mixed valence are.", "That is with the moments along c, and is only an estimate, since a magnet's band edges may be other states in the two methods.", "The remaining notes are on the crystal's structure and ground state.", "The crystal's structure is within 0.1 Å of space group C2/m.", "r²SCAN+U+rVV10 can choose the wrong magnetic order, or give one to a crystal that really has none.", "With a U, an order of the d orbitals can distort a crystal far more than it really does."], "caution": "The crystal's structure or ground state is in some doubt; see the notes after the results.", "structure": {"cell": {"a": 4.156, "b": 7.004, "c": 8.567, "alpha": 106.71, "beta": 90.11, "gamma": 106.69}, "sites": [["K", "1a", 0, 0, 0], ["V", "1f", 0.5, 0, 0.5], ["I", "2i", 0.1205, 0.2365, 0.4185], ["I", "2i", 0.365, 0.7252, 0.188]], "relaxed_in": "r²SCAN+U+rVV10 (U = 1 eV on V)", "starting_structure": "a calculated one from the Alexandria database"}, "values": {"band_gap_eV": 1.46, "gap_type": "indirect", "least_direct_gap_eV": 1.64, "band_gap_with_spin_orbit_eV": 1.22, "sizes_of_the_largest_moments_within_atomic_spheres_μB": {"V": 2.02}}, "ground_state": {"method": "r²SCAN+U+rVV10", "program": "dft", "energy_above_hull_meV_per_atom": 63, "band_gap_eV": 0.65, "band_gap_with_spin_orbit_eV": 0.41, "magnetic_order": "antiferromagnetic", "kind_of_order_is_decided_in_this_method": false}, "notes_on_the_results": {"notes": ["The gap with spin–orbit coupling is HSE06's, less the 0.24 eV that the coupling takes from the gap in r²SCAN+U+rVV10 on this structure.", "The remaining notes are on the crystal's structure and ground state.", "The crystal's relaxation began in space group C2/m with 6 atoms in the primitive cell, and didn't keep that symmetry.", "The magnetic order is undecided, since the lowest states are too close to rank with confidence.", "The gap depends on the order: in r²SCAN+U+rVV10 and on the same k-points, another state, with a net moment of 2.0 μB per formula unit, has a gap that is 0.07 eV narrower."]}, "run_times": {"this_property": ["HSE06 single point with band energies (12 atoms, 18 k-points, bands at 8 k-points, spin-polarised): 69 s on 16 vCPUs (Intel Xeon)."]}}